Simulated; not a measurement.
{"formula": "NiIn", "space_group": "P6/mmm", "property": "relaxed structure and formation energy", "method": {"name": "r²SCAN", "program": "dft", "known_error": "On alloys and other crystals with few anions or none in our tests, it missed measured formation enthalpies by 0.05 eV per atom and volumes by 1.5% on average."}, "notes": ["A learned potential took the relaxation's first steps, and DFT finished it. No distortion of lower symmetry was looked for, except any that an order of spins or orbitals brings, so the crystal may be unstable against one.", "The hull is built from a list of measured and predicted phases of these elements, in the same method. Most of those were relaxed by a learned potential and then loosely by DFT, which in a few left the potential's cell as it was.", "In our tests the cohesive energies of 22 transition metals missed by 0.4 eV per atom on average, and a compound carries its elements' errors in proportion.", "The states at the Fermi level are averaged over about 0.1 eV.", "A label such as In1 counts that element's sites, in the structure's order.", "The formation energy is relative to ferromagnetic fcc Ni and tetragonal In."], "values": {"formation_energy_eV_per_atom": -0.222, "energy_above_hull_meV_per_atom": 0, "cohesive_energy_eV_per_atom": 3.75, "band_gap_eV": 0.0, "states_at_fermi_level_per_eV_per_atom": 0.42, "unenhanced_sommerfeld_coefficient_mJ_per_K2_per_mol_of_atoms": 0.99, "density_g_per_cm3": 8.46, "volume_Å3_per_atom": 17.02, "magnetic_order": "none", "dimensions_of_bonding": 3, "is_polar": false, "nearest_neighbours_Å": {"Ni–In": 2.61, "Ni–Ni": 2.61}, "neighbours": {"Ni": "4 Ni at 2.61 Å and 6 In (2 at 2.61 and 4 at 2.64 Å)", "In1": "6 Ni at 2.61 Å", "In2": "6 Ni at 2.64 Å and 3 In at 3.02 Å"}, "lowest_mixture_of_other_formulas": [{"formula": "Ni2In3", "space_group": "P-3m1", "share_of_atoms": 0.5, "formation_energy_eV_per_atom": -0.223, "structure_is_from": "the Materials Project"}, {"formula": "Ni3In2", "space_group": "P6_3/mmc", "share_of_atoms": 0.5, "formation_energy_eV_per_atom": -0.155, "structure_is_by_analogy": true}], "energy_above_that_mixture_meV_per_atom": -33}, "measured": ["The measured enthalpy of formation is −0.245 eV per atom, at 298 K, taken here to be of the form with space group P6/mmm (quoted by Ramos de Debiaggi et al., Journal of Alloys and Compounds, 2013).", "A measured enthalpy of formation is usually for about 298 K, and from the elements in their standard states. It includes zero-point motion and the heat that the compound and its elements take up from 0 K, which a calculated formation energy leaves out.", "Measured: formation enthalpy -47.3 kJ/mol (at 298 K).", "Measured: formation enthalpy -47.35 kJ/mol (298.15 K, experimental value quoted from Schmid)."], "structure": {"cell": {"a": 5.222, "c": 4.323}, "sites": [["Ni", "3f", 0.5, 0, 0], ["In", "1a", 0, 0, 0], ["In", "2d", "1/3", "2/3", 0.5]], "relaxed_in": "r²SCAN", "before_relaxation": {"source": "a calculated one from the Materials Project", "space_group": "P6/mmm", "cell": {"a": 5.221, "c": 4.33}, "sites": [["Ni", "3f", 0.5, 0, 0], ["In", "1a", 0, 0, 0], ["In", "2d", "1/3", "2/3", 0.5]]}}, "notes_on_the_results": {"notes": ["Learned potentials relaxed some other structures of this formula and put them higher, and DFT didn't calculate them, so one may still be lower. The nearest are in space groups C2/m and Pm-3m, and are estimated to lie about 50 and 110 meV per atom higher.", "The relaxed crystal is itself among the listed phases, one from the Materials Project, and the Materials Project or the COD lists a sample in its space group.", "No lower state came from starting with parallel or opposed spins."]}, "run_times": {"relaxation_and_ground_state": ["r²SCAN single point, 12 runs: from 6 s (6 atoms, 392 k-points, light settings) to 73 s (6 atoms, 392 k-points, spin-polarised, light settings) on 4 vCPUs, summing to 7.2 min.", "r²SCAN relaxation (6 atoms, 441 k-points, 4 steps): 28 s on 4 vCPUs (Intel Xeon).", "r²SCAN single point with band energies (6 atoms, 576 k-points, bands at 192 k-points): 12 s on 4 vCPUs (AMD EPYC).", "Together these used 31 vCPU-minutes."]}}